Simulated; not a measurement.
{"formula": "PtAg", "space_group": "Pmmn", "property": "Bader charges", "method": {"name": "r²SCAN, with Bader's analysis of the density", "program": "our DFT code", "known_error": "In our tests on over 100 crystals, our DFT code's and VASP's mean charges of an element differed by 0.01 e in the median, and by about 0.3 e at most, in perchlorates, where our DFT code's match a calculation with all the electrons."}, "notes": ["A Bader charge is not an oxidation state: in a salt it's usually smaller, and in an alloy it also counts how the atoms share the space.", "Our own script averages the atoms' charges, and gives any maximum of the density on a bond between two like atoms of a non-metal or metalloid to those atoms.", "Electrons between the atoms, as in an electride, count as an atom's unless the density has a maximum there.", "The values leave out spin–orbit coupling."], "values": {"mean_charges_e": {"Pt": -0.22, "Ag": 0.22}, "mean_basin_volumes_Å3": {"Pt": 17.5, "Ag": 14.9}}, "structure": {"origin_choice": 2, "cell": {"a": 2.802, "b": 4.747, "c": 4.871}, "sites": [["Pt", "2a", 0.25, 0.25, 0.0116], ["Ag", "2b", 0.25, 0.75, 0.4854]], "relaxed_in": "r²SCAN", "starting_structure": "a calculated one from the Alexandria database"}, "ground_state": {"method": "r²SCAN", "program": "our DFT code", "energy_above_hull_meV_per_atom": 37, "magnetic_order": "none"}, "notes_on_the_results": {"notes": ["The remaining notes are on the crystal's structure and ground state.", "The crystal lies 37 meV per atom above another structure of this formula, one from the Materials Project in space group R-3m."]}, "run_times": {"this_property": ["Our DFT code, r²SCAN single point with Bader charges (4 atoms, 3,200 k-points): 59 s on 4 vCPUs (Intel Xeon)."]}}